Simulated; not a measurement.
{"formula": "Rb4ClF3", "space_group": "Cmmm", "property": "effective masses", "method": {"name": "r²SCAN+rVV10 without spin–orbit coupling or phonons, as the bare bands' conductivity masses, averaged over each edge's carriers at 300 K", "program": "The DFT code and BoltzTraP2 26.3.1", "known_error": "We have no test on bands as narrow as its holes', whose masses depend strongly on the functional, and whose real carriers often hop as small polarons, while in our tests the electrons' masses of 12 semiconductors were 8% off HSE06's."}, "notes": ["A carrier's mass is the harmonic mean over directions.", "The distance to the next band is the least at one k-point, among the states within 0.1 eV of the edge.", "Values are capped at 50 mₑ. A heavier mass is only rough, and the interpolation's noise can make it far too light.", "The remaining notes are on the crystal's structure and ground state.", "The gap of a halide in r²SCAN+rVV10 is typically 25 to 35% too narrow, by our tests."], "values": {"electron_mass_mₑ": 0.47, "electron_masses_by_direction_mₑ": {"along b": 0.47, "along a": 0.47, "along c": 0.48}, "electron_density_of_states_mass_mₑ": 0.47, "effective_density_of_conduction_states_at_300_K_per_cm3": 8e+18, "conduction_bottom_at": "Γ", "distance_to_the_next_conduction_band_eV": 1.21, "hole_mass_mₑ": 4.1, "hole_masses_by_direction_mₑ": {"along c": 1.5, "along a": 17, "along b": "over 50"}, "hole_density_of_states_mass_mₑ": 7.3, "effective_density_of_valence_states_at_300_K_per_cm3": 4.9e+20, "valence_top_at": "Γ", "distance_to_the_next_valence_band_eV": 0.09}, "structure": {"cell": {"a": 8.3, "b": 11.716, "c": 4.121}, "sites": [["Rb", "4g", 0.221, 0, 0], ["Rb", "4j", 0, 0.2364, 0.5], ["Cl", "2c", 0.5, 0, 0.5], ["F", "2d", 0, 0, 0.5], ["F", "4e", 0.25, 0.25, 0]], "relaxed_in": "r²SCAN+rVV10", "starting_structure": "a calculated one from the Alexandria database"}, "ground_state": {"method": "r²SCAN+rVV10", "program": "dft", "energy_above_hull_meV_per_atom": 52, "magnetic_order": "none"}, "notes_on_the_results": {"notes": ["Holes, whose edge lies at Γ: 1.49 mₑ along c, 17.4 along a and 600 along b, with a harmonic mean of 4.11. Their density-of-states mass, with all bands and valleys, is 7.28 mₑ. At the edge's own wavevector, the next band lies 0.18 eV lower. Among the states within 0.1 eV of the edge, that vertical distance falls to about 0.09 eV."]}, "run_times": {"this_property": ["r²SCAN+rVV10 single point with band energies, 2 runs (8 atoms, 54 k-points): 12 s (bands at 21 k-points) and 13 s (bands at 54 k-points) on 4 vCPUs (Intel Xeon).", "r²SCAN+rVV10 single point with band energies, 4 runs (8 atoms, 54 k-points): from 6 s (bands at 138 k-points) to 12 s (bands at 170 k-points) on 16 vCPUs (Intel Xeon), summing to 37 s.", "BoltzTraP2, band interpolation and Boltzmann transport (8 atoms, 8 bands, 355 irreducible k-points): 14 s on 4 vCPUs (AMD EPYC).", "Together these used 12 vCPU-minutes."]}}